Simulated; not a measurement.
{"formula": "Ag5ScF8", "space_group": "I-4", "property": "refractive index and optical absorption", "method": {"name": "r²SCAN by independent particles, moved to HSE06's gap, without excitons, local fields, phonons or spin–orbit coupling", "program": "dft", "known_error": "In our tests on 54 crystals with direct gaps over 1.2 eV, it missed the refractive index measured below the gap by 3% on average, while Abbe numbers were about a quarter too high, and absorption near the edge was often only half the measured."}, "notes": ["The onsets share the error of HSE06's gap. In our tests on 80 compounds of Cu or Ag, HSE06 missed the measured gap by 0.35 eV on average, and was usually too narrow.", "The remaining notes are on the crystal's structure and ground state.", "r²SCAN puts Cu's and Ag's filled d levels too high, so such a compound's gap is typically 1 to 2 eV too narrow, and can close."], "caution": "Some of these results are doubtful; see the notes after them.", "values": {"refractive_index_at_long_wavelengths": 1.83, "electronic_permittivity": 3.35, "refractive_index_at_589_nm": 1.87, "birefringence_at_long_wavelengths": 0.0, "birefringence_at_589_nm": 0.004, "abbe_number": null, "onset_of_direct_absorption_at_1_per_μm_eV": 3.2, "onset_above_band_gap_eV": 0.75, "onset_of_direct_absorption_at_10_per_μm_eV": 4.96, "direct_absorption_at_589_nm_per_μm": 0, "efficiency_of_an_ideal_solar_cell_0.5_μm_thick_by_direct_absorption_percent": 3.6}, "structure": {"cell": {"a": 7.071, "c": 7.222}, "sites": [["Ag", "2a", 0, 0, 0], ["Ag", "8g", 0.094, 0.2521, 0.6671], ["Sc", "2c", 0, 0.5, 0.25], ["F", "8g", 0.0518, 0.329, 0.0016], ["F", "8g", 0.0709, 0.224, 0.3321]], "relaxed_in": "r²SCAN", "starting_structure": "a guess, made by putting other elements into another crystal's structure, and relaxing or resizing it with learned potentials"}, "ground_state": {"method": "r²SCAN", "program": "dft", "energy_above_hull_meV_per_atom": 16, "magnetic_order": "none"}, "notes_on_the_results": {"notes": ["Every transition is moved up by 1.37 eV, which makes the least direct gap 2.63 eV, as in HSE06. The band gap in HSE06 is 2.45 eV, and without phonons nothing is absorbed between the two.", "The transition across r²SCAN's least direct gap, at Γ, is forbidden or nearly so: its Kane energy 2|p|²/m is under 0.01 eV. The first transition at that point whose mean Kane energy is 1 eV or more lies 2.89 eV higher.", "Direct absorption that is under 1 per μm, but can still matter in a thick piece, begins at the least direct gap of 2.63 eV.", "Some polarisation reaches 1 per μm at 3.11 eV, and at 3.47 eV all of them do, a spread of 0.35 eV. By axis, it is first reached at 3.11 eV across c and 3.47 eV along c.", "Up to 10 eV, the mean ε₂, smoothed by 0.1 eV, has a peak of 2.3 at 6.9 eV.", "The mean index rises by 0.0375 from 656 to 486 nm, for an Abbe number of 23.3, which doesn't count, since the crystal absorbs at or near those wavelengths.", "Sunlight (AM1.5G) offers 6.9 mA/cm² above the band gap of 2.45 eV, of which a film 500 nm thick on a mirror, with no reflection at its front, absorbs 1.8 by direct transitions. With only the radiative loss of a perfect absorber with that gap, a film's efficiency would be 3.6%. That is as uncertain as the absorption near the edge.", "The shift exceeds the gap that it corrects, so the strength of the absorption near the edge is uncertain.", "The remaining notes are on the crystal's structure and ground state.", "Learned potentials relaxed some other structures of this formula and put them higher, and DFT didn't calculate them, so one may still be lower."]}, "run_times": {"this_property": ["HSE06 single point with band energies (14 atoms, 108 k-points, bands at 2 k-points): 40 s on 16 vCPUs (AMD EPYC).", "r²SCAN single point with independent-particle optics (14 atoms, 96 k-points, 48-point k-mesh for the optics, 127 bands, k·p interpolation between the k-points): 49 s on 4 vCPUs (AMD EPYC).", "r²SCAN single point with independent-particle optics (14 atoms, 96 k-points, 1 k-point for the optics, 24 empty bands): 16 s on 4 vCPUs (AMD EPYC).", "Together these used 15 vCPU-minutes."]}}